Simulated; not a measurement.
{"formula": "LaSeF", "space_group": "Pnma", "property": "effective masses", "method": {"name": "r²SCAN+rVV10 without spin–orbit coupling or phonons, as the bare bands' conductivity masses, averaged over each edge's carriers at 300 K", "program": "The DFT code and BoltzTraP2 26.3.1", "known_error": "In our tests against HSE06 with spin–orbit coupling, r²SCAN's mean masses were 8% off for the electrons of 12 semiconductors and 13% off for the holes of nine, which were mostly too light."}, "notes": ["A carrier's mass is the harmonic mean over directions.", "The distance to the next band is the least at one k-point, among the states within 0.1 eV of the edge.", "Coordinates of k are in the reciprocal axes of the conventional cell.", "The remaining notes are on the crystal's structure and ground state.", "The gap in r²SCAN+rVV10 is typically 20 to 30% too narrow, by our tests."], "caution": "The crystal's structure or ground state is in some doubt; see the notes after the results.", "structure": {"cell": {"a": 10.549, "b": 4.332, "c": 6.597}, "sites": [["La", "4c", 0.087, 0.25, 0.2321], ["Se", "4c", 0.3419, 0.25, 0.0385], ["F", "4c", 0.4538, 0.25, 0.5762]], "relaxed_in": "r²SCAN+rVV10", "starting_structure": "a guess, made by putting other elements into another crystal's structure, and relaxing or resizing it with learned potentials"}, "values": {"electron_mass_mₑ": 2.5, "electron_masses_by_direction_mₑ": {"along a": 1.6, "along b": 2.1, "along c": 9.5}, "electron_density_of_states_mass_mₑ": 5.0, "effective_density_of_conduction_states_at_300_K_per_cm3": 2.8e+20, "conduction_bottom_at": "near k = (0, 0.43, 0)", "distance_to_the_next_conduction_band_eV": 0.0, "hole_mass_mₑ": 1.9, "hole_masses_by_direction_mₑ": {"along a": 0.92, "along b": 3.7, "along c": 4.0}, "hole_density_of_states_mass_mₑ": 5.3, "effective_density_of_valence_states_at_300_K_per_cm3": 3.1e+20, "valence_top_at": "near k = (0.22, 0.14, 0)", "distance_to_the_next_valence_band_eV": 0.0}, "ground_state": {"method": "r²SCAN+rVV10", "program": "dft", "energy_above_hull_meV_per_atom": 104, "magnetic_order": "none"}, "notes_on_the_results": {"notes": ["The remaining notes are on the crystal's structure and ground state.", "The crystal lies 104 meV per atom above another structure of this formula, one from the Materials Project in space group P6_3/mmc."]}, "run_times": {"this_property": ["r²SCAN+rVV10 single point with band energies, 6 runs (12 atoms, 36 k-points): from 8 s (bands at 40 k-points) to 21 s (bands at 320 k-points) on 16 vCPUs (AMD EPYC), summing to 91 s.", "r²SCAN+rVV10 single point with band energies (12 atoms, 36 k-points, bands at 2 k-points): 8 s on 4 vCPUs (AMD EPYC).", "BoltzTraP2, band interpolation and Boltzmann transport (12 atoms, 15 bands, 664 irreducible k-points): 22 s on 4 vCPUs (AMD EPYC).", "Together these used 26 vCPU-minutes."]}}